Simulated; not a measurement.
{"material": "amorphous SiO₂/largely crystalline HfO₂ with an oxide layer of 50% Ga and 50% Mo", "family": "dipole layers between amorphous silica and largely crystalline hafnia", "design": {"dopant": "Ga", "codopant": "Mo", "share": 50}, "added_cations_1e14_per_cm2": {"Ga": 3.63, "Mo": 3.63}, "method": "Learned potentials made this structure. NEP89 quenched the two films, and PET-MAD relaxed them, and then, with every mass set to 25 u, melted the middle of the stack at 5000 K, held it at 3200 K for 4.5 ps, cooled it to 1400 K in 9 ps and then to 100 K, and relaxed it. r²SCAN at 500 eV (PAW, Γ point, dipole correction) then relaxed it for up to 12 steps, towards 0.12 eV/Å. Atoms tagged 0 stayed where the potentials put them, and those tagged 2 moved as one body. The undoped stacks' and crystalline oxides' values were calculated beforehand in the DFT code, with the same PAW files. A threshold shift is the vacuum step of a blank, which is the same stack with a layer of HfO₂, less this stack's.", "check_against_measurements": "This method missed its check: for six elements, differences between mean shifts were 0.32 V off, where 0.25 was allowed and predicting no change gives 0.44. That supports a large change's direction, and not its size. The other quantities are unchecked. No measured shift was compared for Ga. No measured shift was compared for Mo.", "limits": "There is no silicon channel, gate metal or fixed charge, and the layer was put at the interface by hand. The potentials have no explicit long-range electrostatics. PET-MAD's energies favour large dipoles more than r²SCAN's do, so it probably exaggerates differences between layers. The slab's free faces can set its gap. The melt's height is fixed by an assumed volume for each oxide, which the added thickness mostly repeats.", "note": "This is one small glass. Its step scatters from glass to glass by 0.6 to 1.2 V, depending on the layer, so only the mean of many is a prediction. A state's shares are as the DFT code divides it among the atoms, and another division would give other shares.", "zero_of_the_shifts": "The blank only adds HfO₂ to HfO₂, which should shift nothing, yet its vacuum step lies 0.26 ± 0.05 V from that of the stack with no layer, for an unknown cause. So the zero of these shifts is unsure by about that much, and those from the blank were mostly more negative than the measured ones.", "threshold_shift_of_all_cells_V": {"mean": -0.004, "standard_error": 0.075, "cells": 128, "mean_from_the_stack_with_no_layer": 0.261}, "r2SCAN": {"vacuum_step_hafnia_less_silica_eV": -2.842, "slab_gap_eV": 2.306, "highest_filled_state_shares": {"Si": 0.01, "O": 0.95, "Hf": 0.0, "Mo": 0.0, "Ga": 0.03}, "lowest_empty_state_shares": {"Si": 0.0, "O": 0.38, "Hf": 0.03, "Mo": 0.56, "Ga": 0.02}, "threshold_shift_V": 0.91, "largest_force_left_eV_per_angstrom": 0.076, "dopants": {"Ga": {"effective_coordination_number": 4.25, "oxygen_bond_angstrom": 1.882, "share_of_its_oxygens_on_Si": 0.27, "share_of_its_oxygens_on_Hf": 0.27}, "Mo": {"effective_coordination_number": 3.86, "oxygen_bond_angstrom": 1.773, "share_of_its_oxygens_on_Si": 0.0, "share_of_its_oxygens_on_Hf": 0.38}}, "Si_O_Si_bridges": 46, "oxygens_on_one_Si": 4, "O_O_bonds": 0}, "structure_from_the_learned_potentials": {"cell_angstrom": [10.5, 10.5, 30.0], "elements": "Si O O O O Si Si O O O Si O Si O O Si Si O Si Si O O O O O O O Si O O Si O O O O O O O Si O Si Si O O Si O Si O O O O Si O O O O Si O O O Si O O Si O O Si O O Si Si Si O Hf Hf O O O O O O O O Hf O Hf O O O O O Hf O Hf O Hf O O O O O Hf Hf O O Hf Hf O O O O O Hf Hf O O O O Hf Hf O O O O Hf Hf O O O O Hf Hf O O Hf Hf O Hf Hf O O O Hf O O O O O Mo Mo O O Ga Ga O O Mo O O O O O O O Ga Ga O O Mo O", "tags": "00000101101101110010101010110010110000110110010101101101111000011010010022122212111111222121212112212111221211122211112212211211122222211221221111111111111111111111111111", "positions_angstrom": [[2.89, 8.423, 5.898], [7.888, 6.806, 6.246], [8.286, 2.009, 7.224], [9.665, 8.575, 5.75], [4.387, 8.602, 5.323], [9.062, 2.807, 11.664], [6.776, 9.222, 8.779], [4.162, 3.544, 9.791], [0.644, 5.278, 13.1], [8.072, 8.752, 7.916], [0.109, 9.53, 12.233], [0.19, 5.608, 10.502], [1.938, 3.24, 6.965], [7.281, 0.074, 9.519], [10.421, 0.086, 13.411], [9.138, 5.432, 10.041], [1.843, 8.073, 8.439], [3.144, 2.26, 6.485], [8.266, 7.319, 12.115], [1.388, 6.0, 6.44], [5.96, 2.044, 10.641], [4.971, 0.527, 5.733], [4.648, 5.861, 16.688], [1.742, 9.541, 5.541], [8.573, 4.041, 10.72], [8.966, 5.626, 8.434], [8.279, 6.641, 10.65], [10.103, 6.08, 14.049], [0.643, 9.047, 7.898], [0.4, 2.81, 6.661], [0.58, 1.196, 10.157], [2.182, 4.626, 6.202], [4.154, 8.427, 11.794], [9.207, 3.054, 13.255], [7.006, 9.18, 5.488], [5.868, 2.868, 6.177], [1.496, 6.551, 7.971], [10.315, 5.756, 6.142], [2.618, 8.01, 11.487], [6.065, 8.328, 9.922], [8.16, 8.385, 6.321], [6.894, 0.781, 10.923], [8.192, 1.417, 11.613], [10.125, 0.452, 6.27], [8.85, 5.644, 6.811], [2.187, 1.55, 10.123], [0.329, 9.528, 6.36], [2.224, 8.33, 9.948], [4.987, 1.571, 8.236], [10.494, 2.378, 11.077], [2.489, 6.421, 11.64], [9.874, 1.693, 7.242], [1.536, 8.753, 12.424], [6.11, 10.198, 11.83], [2.157, 7.042, 5.463], [6.727, 7.75, 12.365], [5.72, 8.651, 11.487], [2.086, 3.948, 11.245], [8.702, 6.227, 13.226], [5.635, 9.435, 7.653], [4.702, 1.822, 6.644], [6.578, 3.609, 8.539], [3.113, 8.473, 7.515], [1.33, 5.31, 11.632], [9.31, 8.557, 12.098], [1.97, 3.516, 8.55], [2.614, 3.129, 9.973], [10.328, 1.296, 8.727], [8.047, 4.34, 6.347], [5.443, 2.721, 9.301], [7.188, 3.207, 7.069], [5.518, 9.542, 6.039], [3.453, 2.146, 22.85], [10.452, 0.675, 24.243], [4.435, 10.113, 17.396], [6.948, 2.145, 22.854], [5.197, 4.633, 24.62], [5.203, 7.074, 24.67], [5.093, 8.802, 21.02], [5.204, 9.882, 24.616], [6.087, 2.699, 16.254], [8.731, 8.749, 21.035], [8.704, 0.719, 20.292], [3.396, 10.214, 20.596], [5.103, 0.08, 15.523], [1.692, 7.558, 19.187], [10.449, 4.673, 22.663], [10.447, 7.397, 22.857], [10.458, 9.924, 22.658], [5.873, 0.667, 18.244], [1.705, 9.879, 24.614], [5.218, 7.533, 19.431], [3.45, 4.674, 22.664], [3.453, 4.986, 20.559], [10.45, 2.148, 22.856], [6.976, 4.831, 20.468], [1.441, 6.029, 20.463], [3.45, 7.394, 22.86], [8.698, 4.633, 24.618], [1.801, 8.768, 20.944], [6.955, 7.392, 22.851], [10.343, 4.69, 20.577], [8.607, 7.574, 19.13], [3.477, 3.561, 19.091], [1.704, 1.821, 24.666], [3.453, 0.675, 24.241], [5.124, 2.271, 19.308], [8.696, 7.077, 24.677], [9.095, 3.307, 17.071], [0.415, 3.771, 18.868], [8.652, 3.603, 21.035], [3.456, 9.919, 22.659], [6.951, 5.927, 24.247], [8.699, 3.263, 23.145], [6.644, 3.582, 18.84], [3.464, 8.99, 18.966], [10.421, 8.726, 19.106], [2.834, 6.335, 14.666], [6.949, 0.677, 24.245], [8.7, 8.513, 23.142], [5.231, 0.856, 20.767], [1.698, 4.629, 24.618], [8.704, 9.886, 24.61], [1.723, 3.519, 21.043], [1.798, 2.369, 19.34], [1.7, 8.51, 23.142], [10.277, 9.388, 16.49], [1.596, 0.84, 20.689], [0.26, 10.264, 10.782], [5.198, 1.826, 24.673], [5.2, 3.265, 23.145], [5.203, 8.511, 23.143], [1.694, 7.072, 24.672], [6.951, 9.923, 22.662], [10.446, 5.925, 24.248], [7.015, 10.238, 20.586], [8.822, 6.03, 20.395], [1.701, 3.263, 23.143], [3.448, 5.925, 24.25], [10.246, 6.443, 17.98], [8.698, 1.826, 24.672], [6.952, 4.67, 22.663], [10.338, 10.143, 20.554], [6.836, 6.324, 18.87], [7.088, 5.288, 16.202], [7.929, 0.919, 14.868], [5.305, 8.241, 17.37], [2.044, 7.473, 17.093], [0.777, 0.298, 16.624], [6.452, 6.931, 16.42], [5.258, 6.012, 20.832], [2.504, 10.428, 16.474], [10.402, 4.571, 17.123], [7.397, 3.712, 17.129], [0.585, 0.943, 18.291], [5.23, 3.523, 20.996], [2.892, 6.048, 16.317], [6.216, 7.517, 14.887], [5.669, 2.084, 13.559], [0.272, 1.602, 15.546], [8.146, 7.699, 16.956], [3.482, 6.442, 19.125], [6.984, 8.821, 19.234], [0.018, 7.573, 14.572], [9.534, 1.482, 14.087], [9.954, 7.401, 16.303], [3.413, 1.062, 18.825], [9.859, 5.44, 15.529], [6.212, 1.42, 15.0], [1.812, 4.644, 16.713]]}, "structure_after_r2SCAN": {"cell_angstrom": [10.5, 10.5, 30.0], "elements": "Si O O O O Si Si O O O Si O Si O O Si Si O Si Si O O O O O O O Si O O Si O O O O O O O Si O Si Si O O Si O Si O O O O Si O O O O Si O O O Si O O Si O O Si O O Si Si Si O Hf Hf O O O O O O O O Hf O Hf O O O O O Hf O Hf O Hf O O O O O Hf Hf O O Hf Hf O O O O O Hf Hf O O O O Hf Hf O O O O Hf Hf O O O O Hf Hf O O Hf Hf O Hf Hf O O O Hf O O O O O Mo Mo O O Ga Ga O O Mo O O O O O O O Ga Ga O O Mo O", "tags": "00000101101101110010101010110010110000110110010101101101111000011010010022122212111111222121212112212111221211122211112212211211122222211221221111111111111111111111111111", "positions_angstrom": [[2.89, 8.423, 5.898], [7.888, 6.806, 6.246], [8.286, 2.009, 7.224], [9.665, 8.575, 5.75], [4.387, 8.602, 5.323], [9.076, 2.791, 11.656], [6.776, 9.222, 8.779], [4.162, 3.546, 9.797], [0.682, 5.316, 13.142], [8.072, 8.752, 7.916], [0.161, 9.518, 12.224], [0.204, 5.592, 10.526], [1.938, 3.24, 6.965], [7.273, 0.079, 9.519], [10.502, 0.072, 13.414], [9.156, 5.423, 10.04], [1.843, 8.073, 8.439], [3.144, 2.26, 6.485], [8.307, 7.313, 12.167], [1.388, 6.0, 6.44], [5.942, 2.037, 10.646], [4.971, 0.527, 5.733], [4.729, 5.929, 16.803], [1.742, 9.541, 5.541], [8.598, 4.019, 10.703], [8.966, 5.626, 8.434], [8.317, 6.614, 10.714], [10.163, 6.109, 14.124], [0.643, 9.047, 7.898], [0.4, 2.81, 6.661], [0.594, 1.178, 10.142], [2.182, 4.626, 6.202], [4.192, 8.398, 11.795], [9.248, 3.047, 13.251], [7.006, 9.18, 5.488], [5.868, 2.868, 6.177], [1.496, 6.551, 7.971], [10.315, 5.756, 6.142], [2.657, 7.989, 11.477], [6.109, 8.313, 9.938], [8.16, 8.385, 6.321], [6.888, 0.781, 10.921], [8.183, 1.419, 11.621], [10.125, 0.452, 6.27], [8.85, 5.644, 6.811], [2.197, 1.543, 10.115], [0.329, 9.528, 6.36], [2.239, 8.311, 9.95], [4.987, 1.571, 8.236], [10.507, 2.338, 11.092], [2.517, 6.402, 11.648], [9.874, 1.693, 7.242], [1.58, 8.733, 12.422], [6.134, 10.186, 11.84], [2.157, 7.042, 5.463], [6.767, 7.756, 12.406], [5.759, 8.634, 11.498], [2.086, 3.93, 11.264], [8.748, 6.265, 13.325], [5.635, 9.435, 7.653], [4.702, 1.822, 6.644], [6.578, 3.609, 8.539], [3.113, 8.473, 7.515], [1.346, 5.302, 11.652], [9.36, 8.544, 12.136], [1.97, 3.516, 8.55], [2.614, 3.127, 9.97], [10.328, 1.296, 8.727], [8.047, 4.34, 6.347], [5.441, 2.722, 9.297], [7.188, 3.207, 7.069], [5.518, 9.542, 6.039], [3.485, 2.193, 22.994], [10.484, 0.723, 24.387], [4.523, 10.148, 17.537], [6.981, 2.193, 22.998], [5.23, 4.68, 24.764], [5.236, 7.122, 24.815], [5.13, 8.841, 21.161], [5.237, 9.93, 24.76], [6.23, 2.674, 16.375], [8.773, 8.782, 21.182], [8.726, 0.746, 20.434], [3.426, 10.248, 20.732], [5.293, 0.052, 15.71], [1.733, 7.593, 19.294], [10.482, 4.721, 22.807], [10.479, 7.444, 23.002], [10.49, 9.972, 22.803], [5.943, 0.646, 18.505], [1.737, 9.927, 24.758], [5.267, 7.558, 19.573], [3.482, 4.722, 22.808], [3.483, 5.029, 20.699], [10.483, 2.196, 23.001], [7.027, 4.869, 20.593], [1.477, 6.075, 20.595], [3.483, 7.442, 23.004], [8.731, 4.68, 24.762], [1.846, 8.797, 21.08], [6.987, 7.44, 22.996], [10.396, 4.724, 20.716], [8.671, 7.618, 19.248], [3.523, 3.603, 19.25], [1.737, 1.869, 24.81], [3.486, 0.723, 24.385], [5.165, 2.306, 19.488], [8.729, 7.125, 24.822], [9.174, 3.388, 17.251], [0.491, 3.841, 19.004], [8.691, 3.65, 21.178], [3.489, 9.967, 22.803], [6.983, 5.974, 24.391], [8.731, 3.31, 23.289], [6.689, 3.605, 18.981], [3.533, 9.028, 19.103], [10.466, 8.789, 19.248], [2.888, 6.34, 14.77], [6.982, 0.725, 24.39], [8.732, 8.56, 23.286], [5.246, 0.91, 20.97], [1.73, 4.677, 24.763], [8.737, 9.933, 24.755], [1.755, 3.545, 21.189], [1.841, 2.41, 19.456], [1.732, 8.558, 23.286], [10.433, 9.415, 16.607], [1.608, 0.867, 20.789], [0.283, 10.242, 10.772], [5.231, 1.874, 24.817], [5.232, 3.313, 23.289], [5.236, 8.558, 23.288], [1.727, 7.119, 24.816], [6.984, 9.97, 22.806], [10.478, 5.973, 24.392], [7.024, 10.278, 20.704], [8.887, 6.06, 20.491], [1.734, 3.311, 23.287], [3.48, 5.972, 24.394], [10.368, 6.522, 18.089], [8.731, 1.873, 24.816], [6.984, 4.718, 22.808], [10.355, 10.172, 20.709], [6.889, 6.346, 19.005], [7.153, 5.314, 16.342], [8.076, 0.922, 14.943], [5.399, 8.279, 17.51], [2.182, 7.532, 17.207], [0.887, 0.365, 16.669], [6.526, 6.963, 16.554], [5.305, 6.046, 20.972], [2.632, 10.541, 16.583], [10.487, 4.642, 17.238], [7.462, 3.74, 17.269], [0.669, 1.062, 18.307], [5.278, 3.567, 21.146], [2.966, 6.086, 16.423], [6.349, 7.543, 15.013], [5.77, 2.024, 13.675], [0.368, 1.623, 15.542], [8.23, 7.735, 17.099], [3.521, 6.478, 19.281], [7.035, 8.821, 19.397], [0.089, 7.6, 14.66], [9.644, 1.485, 14.064], [10.028, 7.46, 16.387], [3.474, 1.107, 18.976], [9.947, 5.469, 15.622], [6.361, 1.395, 15.111], [1.9, 4.681, 16.852]]}, "run_times": ["melt and quench of 2 cells with the learned potential PET-MAD, 64 runs (170 atoms): 2,516 to 6,238 s each on 4 vCPUs (AMD EPYC, Intel Xeon).", "r²SCAN relaxation, 128 runs (170 atoms): 104 to 777 s each on 16 vCPUs (AMD EPYC, Intel Xeon).", "HSE06 single point, 4 runs (170 atoms): 717 to 987 s each on 16 vCPUs (AMD EPYC, Intel Xeon)."]}